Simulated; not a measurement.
{"material": "Tl on Ga₂AsSb(001)", "family": "semiconductors under one contact", "design": {"semiconductor": "Ga2AsSb", "face": "(001)", "contact": "Tl"}, "name": "Tl on Ga₂AsSb(001)", "semiconductor": "Ga2AsSb", "semiconductor_face": "(001)", "contact": "Tl", "contact_structure": "hcp", "contact_space_group": "P6_3/mmc", "spin": "none, so any magnetic order is left out", "terminating_element": null, "segregated_element": null, "method": "Periodic cells of alternating semiconductor and contact, each with two interfaces and its own orientation of the contact, which takes the strain. The learned potential PET-MAD chose each cell's endings and arrangement. Our DFT code then relaxed all but the semiconductor's middle in r²SCAN (PAW, 480 eV). A barrier joins r²SCAN's Fermi level to the bulk's HSE06 band edges through the electrostatic potential in that middle, with spin–orbit coupling in the valence edge. It and the interface energy are means of the cell's two interfaces. The interface energy is against the bulk semiconductor and the strained contact, whose strain energy is the learned potential's, at the chemical potentials given, which are in the middle of any range that is left free, and against the pure element for any added atoms. That with no reservoir has each cell at the potentials that favour it least, of those that the two crystals allow with the difference between the two mixed elements held as given. A relaxation has settled once its forces are under 0.12 eV/Å and the next step promises under 0.03 eV, or once they are under 0.35 eV/Å and two steps have gained under 0.03 eV.", "check_against_measurements": {"summary": "The calculated electron barriers were compared with 84 published values, for cleanly laid metals and a few silicides on 16 semiconductors, and their difference between two semiconductors under one contact was 0.42 eV off (root mean square), or 0.38 eV without two partly finished cases. Diamond, SiC, GaN and ZnO were then set aside, as their barriers had been 0.6 to 1.2 eV off in separate checks of changing the contact, and on the other eleven it was 0.30 eV off, against 0.58 eV for predicting none, with barriers that were 0.16 eV too low on average, and nearly 0.4 eV on ZnS, ZnTe and CdTe. The difference between two contacts on one III–V crystal was worse than predicting none, and so was that between two nitrides or other such compounds on Si or Ge. On Ge, counting a later comparison, six of the seven contacts that were calculated under 0.35 eV measure 0.49 to 0.60. The ordered alloys, InAs, GaSb, AlSb, AlP, BP, BAs, BeTe, CdSe, the polar faces of CdS, compound contacts on any of these but Si and Ge, hole barriers, interface energies and the effect of changing the face are unchecked.", "properties": {"electron barrier": {"bar": "missed, with an error in a change of 0.42 eV, against a bar of 0.40 and 1.50 for predicting no change, once two partly finished cases are counted", "least_change_taken_as_resolved": "0.45 eV"}}, "failed": {"a barrier's change between two contacts on one III–V crystal": "an error in a change of 0.22 eV, against a bar of 0.40 and 0.17 for predicting no change", "a barrier's change between two nitrides or other such compounds on Si or Ge": "an error in a change of 0.36 eV, against a bar of 0.40 and 0.26 for predicting no change"}}, "notes": ["with one cell, the barrier is that of the arrangement found, and another search could give a different one", "arsenic's chemical potential is against its layers as r²SCAN relaxed them, which lie much further apart than in grey arsenic", "every interface is clean and at 0 K; the search lets the outer 3 to 4 Å of each crystal mix, which for a reactive metal can take up most or all of the contact, as that may be only 11 Å thick", "the search is short and can miss the lowest arrangement, and the barriers have no image lowering or band bending", "the k-mesh is shifted to leave out the zone's centre, so states at a band's very edge aren't sampled; a negative barrier means that the Fermi level lies in the band, and its size is rough", "VASP supplied the band edges' small steps from the k-mesh to the true extrema, and the spin–orbit shift", "the two mixed elements' chemical potentials differ as the energies of formation of GaAs and GaSb do, or as nearly as the contact allows", "Ga₂AsSb is an ordered crystal, which stands for the alloy with equal parts", "a parent compound's calculated gap is 0.2 to 0.4 eV too narrow, so this crystal's is probably narrower than the real alloy's"], "caution": "Some of these results are doubtful; see the notes after them.", "electron_barrier_eV": 0.29, "hole_barrier_eV": 0.12, "hse06_band_gap_eV": 0.41, "interface_energy_J_per_m2": 0.48, "interface_energy_with_no_reservoir_J_per_m2": 0.57, "values_are": "means over the cells", "cells_without_a_result": 0, "barrier_standard_error_eV": 0.14, "barrier_standard_error_is": "from the 0.14 eV by which such a contact's cells usually scatter", "chemical_potentials_against_the_elements_eV": {"Ga": -0.2, "As": -0.63, "Sb": -0.2, "Tl": 0.0}, "cells": [{"contact_face": "(0001)", "contact_strains_percent": [0.2, -3.5], "area_angstrom2": 52.3, "formula": "As12Ga24Sb15Tl28", "electron_barrier_eV": 0.29, "hole_barrier_eV": 0.12, "interface_energy_J_per_m2": 0.48, "k_mesh": [6, 4, 1], "largest_force_eV_per_angstrom": 0.07, "relaxation_settled": true, "thickest_mixed_layer_angstrom": 0.0, "contact_atoms": 28, "contact_atoms_over_3.6_angstrom_from_the_semiconductors": 20, "structure_from_the_learned_potential": {"lattice_angstrom": [[4.176, 4.176, 0.0], [-8.351, 4.176, 0.0], [-2.651, -0.107, 42.285]], "species": ["Tl", "Tl", "Tl", "Tl", "Tl", "Tl", "Tl", "Tl", "Tl", "Tl", "Sb", "Sb", "Sb", "Ga", "Ga", "Ga", "As", "As", "As", "Ga", "Ga", "Ga", "Sb", "Sb", "Sb", "Ga", "Ga", "Ga", "As", "As", "As", "Ga", "Ga", "Ga", "Sb", "Sb", "Sb", "Ga", "Ga", "Ga", "As", "As", "As", "Ga", "Ga", "Ga", "Sb", "Sb", "Sb", "Ga", "Ga", "Ga", "As", "As", "As", "Ga", "Ga", "Ga", "Sb", "Sb", "Sb", "Tl", "Tl", "Tl", "Tl", "Tl", "Tl", "Tl", "Tl", "Tl", "Tl", "Tl", "Tl", "Tl", "Tl", "Tl", "Tl", "Tl", "Tl"], "cartesian_positions_angstrom": [[-4.183, 4.029, -16.1], [1.576, 2.359, -15.859], [-1.699, 1.51, -15.952], [-0.9, 5.018, -15.775], [-3.423, 7.309, -15.737], [-5.508, 4.982, -13.177], [-2.752, 2.906, -13.096], [0.456, 3.761, -12.952], [3.682, 4.409, -12.749], [-2.276, 6.077, -12.45], [0.028, 6.26, -10.41], [0.616, 2.068, -10.217], [-4.797, 6.289, -10.216], [-4.248, 4.121, -8.733], [0.077, 4.233, -8.718], [-4.177, 8.352, -8.612], [-6.265, 4.111, -7.247], [2.094, 4.245, -7.24], [-2.088, 4.181, -7.386], [-2.088, 6.208, -5.912], [-6.263, 6.264, -5.919], [-2.089, 2.154, -5.911], [-4.176, 2.088, -4.326], [-4.176, 6.264, -4.326], [0.0, 2.088, -4.326], [-4.176, 4.176, -2.748], [0.0, 0.0, -2.748], [0.0, 4.176, -2.748], [-6.264, 4.176, -1.374], [2.088, 4.176, -1.374], [-2.088, 4.176, -1.374], [-2.088, 6.264, 0.0], [-6.264, 6.264, 0.0], [-2.088, 2.088, 0.0], [-4.176, 2.088, 1.579], [-4.176, 6.264, 1.579], [0.0, 2.088, 1.579], [-4.176, 4.176, 3.158], [0.0, 0.0, 3.158], [0.0, 4.176, 3.158], [-6.264, 4.176, 4.531], [2.088, 4.176, 4.531], [-2.088, 4.176, 4.531], [-2.09, 6.264, 5.924], [-6.267, 6.258, 5.906], [-2.087, 2.095, 5.906], [-0.0, 2.084, 7.488], [-4.191, 6.255, 7.499], [-4.163, 2.089, 7.499], [0.045, 4.17, 9.071], [4.132, 4.174, 9.071], [-4.176, 4.172, 9.097], [-2.031, 4.2, 10.422], [-6.322, 4.144, 10.425], [2.089, 4.171, 10.519], [-2.084, 6.258, 11.845], [-6.29, 6.189, 11.844], [-2.055, 2.155, 11.839], [-4.162, 2.647, 13.475], [-4.182, 5.686, 13.482], [-0.0, 2.08, 13.536], [2.099, 4.17, 14.986], [-1.466, 4.446, 15.155], [-6.849, 3.904, 15.145], [-5.19, 5.633, 17.487], [-3.021, 2.796, 17.595], [-0.337, 0.568, 17.992], [0.448, 3.708, 18.023], [-2.01, 6.334, 18.089], [-0.161, 5.571, 20.804], [-1.13, 2.316, 20.777], [-6.9, 4.013, 20.757], [-3.594, 4.698, 20.576], [2.358, 3.059, 20.671], [-2.912, 2.995, 23.622], [0.509, 3.706, 23.563], [-5.347, 5.459, 23.516], [-2.055, 6.239, 23.447], [-0.43, 0.446, 23.544]]}, "structure_relaxed_in_r2scan": {"lattice_angstrom": [[4.176, 4.176, 0.0], [-8.351, 4.176, 0.0], [-2.267, -0.21, 42.155]], "species": ["Tl", "Tl", "Tl", "Tl", "Tl", "Tl", "Tl", "Tl", "Tl", "Tl", "Sb", "Sb", "Sb", "Ga", "Ga", "Ga", "As", "As", "As", "Ga", "Ga", "Ga", "Sb", "Sb", "Sb", "Ga", "Ga", "Ga", "As", "As", "As", "Ga", "Ga", "Ga", "Sb", "Sb", "Sb", "Ga", "Ga", "Ga", "As", "As", "As", "Ga", "Ga", "Ga", "Sb", "Sb", "Sb", "Ga", "Ga", "Ga", "As", "As", "As", "Ga", "Ga", "Ga", "Sb", "Sb", "Sb", "Tl", "Tl", "Tl", "Tl", "Tl", "Tl", "Tl", "Tl", "Tl", "Tl", "Tl", "Tl", "Tl", "Tl", "Tl", "Tl", "Tl", "Tl"], "cartesian_positions_angstrom": [[-3.988, 4.002, -16.313], [1.714, 2.34, -15.651], [-1.454, 1.654, -15.664], [-0.698, 5.076, -15.962], [-3.378, 7.225, -15.708], [-5.489, 4.68, -13.27], [-2.746, 2.97, -13.018], [0.474, 3.848, -12.929], [3.767, 4.303, -12.723], [-2.309, 5.937, -12.194], [0.073, 6.288, -10.349], [0.582, 2.058, -10.219], [-4.846, 6.288, -10.201], [-4.261, 4.156, -8.69], [0.069, 4.214, -8.7], [-4.2, 8.345, -8.605], [-6.289, 4.112, -7.234], [2.084, 4.246, -7.226], [-2.092, 4.188, -7.37], [-2.086, 6.204, -5.899], [-6.267, 6.265, -5.915], [-2.092, 2.161, -5.901], [-4.176, 2.088, -4.326], [-4.176, 6.264, -4.326], [0.0, 2.088, -4.326], [-4.176, 4.176, -2.748], [0.0, 0.0, -2.748], [0.0, 4.176, -2.748], [-6.264, 4.176, -1.374], [2.088, 4.176, -1.374], [-2.088, 4.176, -1.374], [-2.088, 6.264, 0.0], [-6.264, 6.264, 0.0], [-2.088, 2.088, 0.0], [-4.176, 2.088, 1.579], [-4.176, 6.264, 1.579], [0.0, 2.088, 1.579], [-4.176, 4.176, 3.158], [0.0, 0.0, 3.158], [0.0, 4.176, 3.158], [-6.264, 4.176, 4.531], [2.088, 4.176, 4.531], [-2.088, 4.176, 4.531], [-2.09, 6.262, 5.92], [-6.268, 6.256, 5.898], [-2.088, 2.096, 5.899], [-0.002, 2.086, 7.473], [-4.195, 6.257, 7.487], [-4.162, 2.091, 7.489], [0.05, 4.167, 9.053], [4.118, 4.18, 9.051], [-4.183, 4.174, 9.08], [-2.033, 4.194, 10.392], [-6.334, 4.152, 10.399], [2.086, 4.173, 10.503], [-2.099, 6.256, 11.803], [-6.293, 6.192, 11.835], [-2.065, 2.156, 11.827], [-4.185, 2.669, 13.44], [-4.181, 5.649, 13.456], [-0.008, 2.119, 13.515], [2.09, 4.218, 15.097], [-1.53, 4.455, 15.165], [-6.845, 3.915, 15.133], [-5.294, 5.64, 17.662], [-3.107, 2.732, 17.626], [-0.423, 0.588, 18.126], [0.313, 3.691, 18.213], [-2.087, 6.332, 17.978], [0.144, 5.624, 20.795], [-0.724, 2.322, 21.073], [-6.561, 4.091, 20.513], [-3.279, 4.654, 20.416], [2.667, 3.15, 20.702], [-3.166, 2.972, 23.486], [0.201, 3.787, 23.801], [-5.623, 5.497, 23.285], [-2.34, 6.195, 23.069], [-0.592, 0.325, 23.7]]}}], "notes_on_the_results": {"notes": ["in cell 1 the two interfaces together are rich in the semiconductor's anions, as the search could choose among a face's endings and add atoms; a real contact with fewer to draw on could have another barrier", "the search could add or remove atoms at the chemical potentials given, as if from a reservoir, and the interface energy includes what that gained; had the two crystals been their only source, with pure elements left over or the alloy's proportions shifted, the same cells would give 0.57 J/m², or less if those elements reacted in turn", "along (001) this ordered alloy is a stack of pure planes, and the search tried only three of each face's four endings, so which parent compound's layer meets the contact, and a surplus of up to a plane, may come from that limit or from only a slight preference"]}, "run_times": ["structure search with the learned potential PET-MAD (79 atoms): 436 s on 16 vCPUs (AMD EPYC).", "r²SCAN relaxation in our DFT code (79 atoms): 174 s on 16 vCPUs (Intel Xeon).", "r²SCAN single point in our DFT code (79 atoms): 554 s on 16 vCPUs (AMD EPYC)."]}